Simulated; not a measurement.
{"formula": "YNi2Al3", "space_group": "P6/mmm", "property": "Bader charges", "method": {"name": "r²SCAN, with Bader's analysis of the density", "program": "our DFT code", "known_error": "In our tests on over 100 crystals, our DFT code's and VASP's mean charges of an element differed by 0.01 e in the median, and by about 0.3 e at most, in perchlorates, where our DFT code's match a calculation with all the electrons."}, "notes": ["A Bader charge is not an oxidation state: in a salt it's usually smaller, and in an alloy it also counts how the atoms share the space.", "Our own script averages the atoms' charges, and gives any maximum of the density on a bond between two like atoms of a non-metal or metalloid to those atoms.", "Electrons between the atoms, as in an electride, count as an atom's unless the density has a maximum there.", "The remaining notes are on the crystal's structure and ground state.", "A crystal with this formula and space group has been made, but this one began from another, predicted structure, and needn't have the same arrangement of atoms."], "caution": "The crystal's structure or ground state is in some doubt; see the notes after the results.", "values": {"mean_charges_e": {"Y": 1.66, "Ni": -2.33, "Al": 1.0}, "mean_basin_volumes_Å3": {"Y": 15.4, "Ni": 22.2, "Al": 11.4}}, "structure": {"cell": {"a": 5.232, "c": 3.968}, "sites": [["Y", "1a", 0, 0, 0], ["Ni", "2c", "1/3", "2/3", 0], ["Al", "3g", 0.5, 0, 0.5]], "relaxed_in": "r²SCAN", "starting_structure": "a calculated one from the Alexandria database"}, "ground_state": {"method": "r²SCAN", "program": "our DFT code", "energy_above_hull_meV_per_atom": 25, "magnetic_order": "none"}, "notes_on_the_results": {"notes": ["The remaining notes are on the crystal's structure and ground state.", "The crystal lies 25 meV per atom above another structure of this formula, one from the Materials Project in space group P6/mmm too but with its atoms arranged differently."]}, "run_times": {"this_property": ["Our DFT code, r²SCAN single point with Bader charges (6 atoms, 1,300 k-points): 23 s on 4 vCPUs (AMD EPYC)."]}}